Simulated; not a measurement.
{"formula": "GdFeC2", "space_group": "Amm2", "property": "orbital make-up of the electronic states", "method": {"name": "r²SCAN, with Löwdin's projections of the states", "program": "our DFT code", "known_error": "In our tests on 61 crystals, our DFT code and VASP agreed within 0.05 eV on a centre and 1 point on a share nine times in ten, but another choice of orbitals often changes a share by 10 to 60% of itself, and typically moves a centre by 0.1 eV, or by 0.3 for an early metal's d and 0.7 for a metal's p."}, "notes": ["Our DFT code projects the states on free atoms' orbitals, made orthogonal by Löwdin's method, and our own script averages over energy, so counts and shares are approximate.", "A shell's centre is the mean energy of the middle 80% of its filled states, over all its element's atoms, and its marks are the means around their 10% and 90% points. Its count includes its share of the bonds, so a formally empty shell has one too.", "r²SCAN puts Gd's filled 4f states about 3 eV too high, and its empty ones too low.", "Energies are from the Fermi level, and states are counted down to −12 eV, or −17 for Gd 5d and C 2p. A shell may have gaps between its marks, so its centre is a mean and needn't be a level. Weight in a distant band can pull a mark far out, and the centre too.", "Densities of states are of both spins, and are converged to about 5%, except beside narrow peaks and in dips. Those at the Fermi level are averaged over about 0.1 eV, so beside a steep edge they take in its tail.", "The rest of the states lies in shells that aren't named, such as most elements' outer s, or in no orbital, as between the atoms. Most metals' empty p shells aren't projected on, so their neighbours' counts and shares take in part of that weight.", "The d shell of Gd is wide enough to take in part of the neighbours' states, so its weight in the filled states and at the Fermi level can be too high.", "These states are calculated without spin–orbit coupling, which would split Gd 4f.", "The remaining notes are on the crystal's structure and ground state.", "A real form can lie above another if it is made at high pressure or temperature. DFT can also misrank two forms, as r²SCAN puts rutile above anatase, and hcp Co above bcc.", "r²SCAN puts the magnetic metals Cr, Fe and Co too low in energy beside many of their compounds, so one that has been made can seem unstable, most of all where that element is among its competing phases.", "r²SCAN can give a metal moments that are too large, or that the real one lacks, and can choose the wrong order."], "caution": "The crystal's structure or ground state is in some doubt; see the notes after the results.", "structure": {"cell": {"a": 3.807, "b": 4.535, "c": 5.919}, "sites": [["Gd", "2a", 0, 0, 0], ["Fe", "2b", 0.5, 0, 0.4067], ["C", "4e", 0.5, 0.1553, 0.7169]], "relaxed_in": "r²SCAN", "starting_structure": "a calculated one from the Materials Project"}, "values": {"filled_shells": {"Gd 5d": {"electrons_per_atom": 2.0, "centre_eV": -3.54, "lower_mark_eV": -10.2, "upper_mark_eV": -0.7}, "Gd 4f": {"electrons_per_atom": 7.1, "centre_eV": -5.01, "lower_mark_eV": -5.2, "upper_mark_eV": -4.8}, "Fe 3d": {"electrons_per_atom": 6.6, "centre_eV": -2.61, "lower_mark_eV": -5.8, "upper_mark_eV": -0.8}, "C 2p": {"electrons_per_atom": 3.3, "centre_eV": -5.0, "lower_mark_eV": -9.8, "upper_mark_eV": -1.6}}, "states_at_the_fermi_level_per_eV_per_atom": 0.091, "mean_states_per_eV_per_atom_in_ranges_from_the_fermi_level": {"−1.5 to 0 eV": 0.56, "−0.3 to 0 eV": 0.19, "0 to 0.3 eV": 0.18, "0 to 1.5 eV": 0.44}, "shares_at_the_fermi_level_percent": {"Fe 3d": 58, "Gd 5d": 21, "C 2p": 15, "Gd 4f": 2, "the rest": 5}, "states_at_the_fermi_level_per_eV_per_atom_of_its_element": {"Gd 5d": 0.075, "Gd 4f": 0.006, "Fe 3d": 0.21, "C 2p": 0.027}}, "ground_state": {"method": "r²SCAN", "program": "our DFT code", "energy_above_hull_meV_per_atom": 19, "magnetic_order": "antiferromagnetic", "kind_of_order_is_decided_in_this_method": false}, "notes_on_the_results": {"notes": ["Within 1.5 eV of the Fermi level the density of states, per eV and atom and averaged over about 0.1 eV, is highest (0.91) at −1.00 eV. It stays above half of that from −1.63 to −0.48 eV, which reaches beyond those 1.5 eV. Within 1.5 eV of the Fermi level it is lowest (0.085) at +0.05 eV.", "The remaining notes are on the crystal's structure and ground state.", "Another structure of this formula, one from our own calculations in space group Cc, lies 14 meV per atom below the crystal.", "The magnetic order is undecided, since the lowest states are too close to rank with confidence.", "In its magnetic order, a distortion strains the crystal by up to 1.0% and shifts atoms by up to 0.02 Å, which is averaged out in the structure that is given."]}, "run_times": {"this_property": ["Our DFT code, r²SCAN single point with density of states (8 atoms, 490 k-points, 3,042-point k-mesh for the density of states, spin-polarised): 2.1 min on 16 vCPUs (AMD EPYC)."]}}